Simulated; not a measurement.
{"material": "amorphous Hf₀.₉Zn₀.₁O₁.₆₃N₀.₁₈ on GaN", "family": "amorphous insulators on GaN and silicon carbide", "design": {"channel": "GaN", "host": "Hf", "guest": "Zn", "share": 0.1, "nitrogen": 0.1}, "what": "one cell of amorphous Hf₀.₉Zn₀.₁O₁.₆₃N₀.₁₈", "formula": "Hf33Zn4N6O61", "method": "Quenched from the melt with the learned potential PET-MAD, which also gave the vibrations, and relaxed with its cell in r²SCAN (our DFT code). The gap with vibrations is from one snapshot, so its difference from the gap at rest is noisy. A gap is at Γ. It passes over one filled level for every 20 anions, and up to as many empty ones that are spread over fewer than ten atoms. The optical permittivity is from r²SCAN in VASP.", "check_against_measurements": {"summary": "Barriers for holes were compared with 18 photoemission values from three groups, mostly of simple oxides on GaN. A change of insulator within one group's values was 0.63 eV off, against 1.03 eV for predicting no change, but among the metal oxides alone it was hardly better than predicting no change. Barriers for electrons failed the same check (1.6 eV off, no better than no change), and oxynitrides, the interface's own dipole and the other properties are unchecked.", "properties": {"barrier for holes": {"bar": "missed, with an error in a change of 0.63 eV, where 0.5 was allowed and predicting no change gives 1.03", "least_change_taken_as_resolved": "0.65 eV"}}, "failed": {"barrier for electrons": "an error in a change of 1.63 eV, against a bar of 0.50 and 1.60 for predicting no change"}}, "known_limit": "Against 12 measured cases on GaN and SiC, ten of this method's conduction edges were within about 0.8 eV, as often high as low. MgO's was about 3 eV too low, and that of an oxide of Al and Ti 1.5 eV too high. So a change in the barrier for electrons between insulators was no better than predicting none.", "caveats": ["By our own rule, a cell is partly crystallised if its cations' strongest Bragg peak is over half a perfect crystal's. Glassy ones have 0.15 to 0.4 of it, and some lie between.", "The hybrid's gaps of these glasses can miss those of real films by about 2 eV either way. Silica's is 9.9 eV against a measured 8.9 (Afanas'ev and Stesmans, 2000), and MgO's barriers on GaN are 2.3 eV for holes and 0.1 for electrons, against a measured 1.2 and 2.8 (Supardan and colleagues, 2019)."], "quench_ps": 13.8, "partly_crystallised": false, "density_g_cm3": 8.819, "optical_permittivity_zz": 4.315, "gap_ev": {"r2scan": 3.66, "hse06": 4.604, "dielectric_dependent_pbe0": 5.201, "dielectric_dependent_pbe0_with_vibrations": 5.013}, "cations": {"Hf": {"anions_around": 6.273, "median_bond_angstrom": 2.113}, "Zn": {"anions_around": 4.25, "median_bond_angstrom": 2.014}}, "largest_force_left_ev_angstrom": 0.033, "structure_from_learned_potential": {"lattice_angstrom": [[11.055, 0.0, 0.0], [0.0, 11.055, 0.0], [0.0, 0.0, 11.055]], "sites_fractional": [["O", 0.5809, 0.0345, 0.0718], ["Hf", 0.8486, 0.8932, 0.2143], ["Hf", 0.2891, 0.2166, 0.3279], ["Hf", 0.0846, 0.1533, 0.6071], ["O", 0.3388, 0.6254, 0.9272], ["O", 0.9691, 0.6977, 0.9], ["O", 0.2339, 0.7735, 0.0686], ["Hf", 0.7356, 0.1433, 0.1316], ["Hf", 0.7921, 0.3994, 0.2849], ["Hf", 0.4057, 0.5206, 0.7939], ["O", 0.7453, 0.6245, 0.7306], ["O", 0.033, 0.2601, 0.0047], ["Hf", 0.9288, 0.6225, 0.0918], ["Hf", 0.3101, 0.7211, 0.2434], ["O", 0.1566, 0.6401, 0.7427], ["O", 0.4515, 0.1958, 0.2309], ["O", 0.1092, 0.1802, 0.7838], ["O", 0.8774, 0.3506, 0.444], ["Hf", 0.7519, 0.2601, 0.5391], ["O", 0.7064, 0.8083, 0.3301], ["Hf", 0.4096, 0.7991, 0.9346], ["Hf", 0.6401, 0.7788, 0.7312], ["O", 0.8651, 0.244, 0.2178], ["O", 0.7478, 0.8735, 0.6052], ["O", 0.3883, 0.076, 0.7284], ["Zn", 0.0313, 0.2064, 0.1856], ["O", 0.2854, 0.1905, 0.9468], ["Zn", 0.1235, 0.4712, 0.2067], ["O", 0.8914, 0.0658, 0.8324], ["Hf", 0.1583, 0.6654, 0.9347], ["N", 0.0936, 0.5285, 0.0356], ["O", 0.0991, 0.9896, 0.9561], ["Hf", 0.6165, 0.6459, 0.1061], ["N", 0.932, 0.5345, 0.2532], ["O", 0.54, 0.9047, 0.841], ["O", 0.9947, 0.879, 0.7347], ["O", 0.7447, 0.0297, 0.2902], ["Hf", 0.8742, 0.5449, 0.8321], ["O", 0.3236, 0.831, 0.5768], ["O", 0.7878, 0.379, 0.8033], ["N", 0.822, 0.9915, 0.0525], ["Zn", 0.6584, 0.4763, 0.6847], ["Hf", 0.8631, 0.9968, 0.6658], ["O", 0.3119, 0.379, 0.1055], ["O", 0.4716, 0.6874, 0.7371], ["O", 0.4297, 0.6767, 0.369], ["Hf", 0.0856, 0.9342, 0.3968], ["O", 0.9071, 0.2029, 0.6522], ["O", 0.1724, 0.62, 0.292], ["Hf", 0.669, 0.9002, 0.9827], ["O", 0.4636, 0.7493, 0.1232], ["N", 0.3501, 0.4999, 0.6106], ["Hf", 0.6602, 0.9448, 0.4465], ["O", 0.995, 0.8146, 0.0944], ["O", 0.3865, 0.2121, 0.497], ["O", 0.2036, 0.0824, 0.4421], ["O", 0.6686, 0.3301, 0.1579], ["O", 0.344, 0.9674, 0.9972], ["O", 0.1511, 0.3091, 0.563], ["Hf", 0.3585, 0.0327, 0.561], ["O", 0.5163, 0.2672, 0.0088], ["O", 0.5785, 0.7696, 0.5436], ["O", 0.3957, 0.3923, 0.3402], ["O", 0.558, 0.4441, 0.8262], ["O", 0.2562, 0.4167, 0.8241], ["Hf", 0.4763, 0.3746, 0.503], ["Hf", 0.6731, 0.6524, 0.4212], ["Hf", 0.4168, 0.6759, 0.5495], ["Hf", 0.9411, 0.9012, 0.9247], ["N", 0.7935, 0.5289, 0.0014], ["O", 0.6083, 0.3159, 0.6274], ["Hf", 0.1907, 0.3491, 0.9779], ["Zn", 0.0484, 0.3686, 0.4226], ["O", 0.7744, 0.8659, 0.8367], ["Hf", 0.2446, 0.0493, 0.8372], ["O", 0.0696, 0.5251, 0.5186], ["Hf", 0.4159, 0.1263, 0.065], ["O", 0.7634, 0.7648, 0.1033], ["O", 0.0125, 0.4271, 0.7845], ["O", 0.2551, 0.0986, 0.1784], ["Hf", 0.0002, 0.6416, 0.3994], ["O", 0.7312, 0.0853, 0.5439], ["O", 0.493, 0.9873, 0.4518], ["Hf", 0.1589, 0.4638, 0.6637], ["N", 0.135, 0.3119, 0.2843], ["O", 0.6491, 0.3313, 0.4005], ["O", 0.0982, 0.7803, 0.5022], ["O", 0.255, 0.8418, 0.8297], ["O", 0.1851, 0.0027, 0.6558], ["O", 0.5732, 0.5388, 0.5295], ["Hf", 0.168, 0.9464, 0.1185], ["O", 0.5372, 0.498, 0.0551], ["O", 0.028, 0.0139, 0.2334], ["O", 0.7788, 0.2288, 0.9714], ["Hf", 0.1564, 0.8125, 0.6713], ["Hf", 0.6671, 0.3776, 0.9618], ["Hf", 0.9269, 0.2452, 0.8508], ["O", 0.2298, 0.8736, 0.2887], ["O", 0.5976, 0.7237, 0.9394], ["O", 0.9782, 0.0192, 0.5214], ["O", 0.8341, 0.6211, 0.4727], ["O", 0.9578, 0.8127, 0.3354], ["O", 0.6633, 0.5537, 0.2663], ["Hf", 0.4809, 0.3717, 0.1766]]}, "structure_after_r2scan": {"lattice_angstrom": [[10.993, 0.132, 0.12], [0.132, 11.1, 0.077], [0.12, 0.077, 11.132]], "sites_fractional": [["O", 0.5763, 0.0313, 0.073], ["Hf", 0.845, 0.8909, 0.2138], ["Hf", 0.2889, 0.217, 0.3271], ["Hf", 0.0831, 0.1547, 0.6072], ["O", 0.3396, 0.6244, 0.9264], ["O", 0.9685, 0.6956, 0.8985], ["O", 0.2335, 0.773, 0.0664], ["Hf", 0.7282, 0.142, 0.1316], ["Hf", 0.7931, 0.3965, 0.2813], ["Hf", 0.4063, 0.5203, 0.7924], ["O", 0.7449, 0.6239, 0.7323], ["O", 0.0341, 0.2622, 0.0033], ["Hf", 0.9284, 0.6225, 0.0922], ["Hf", 0.3098, 0.7187, 0.2422], ["O", 0.1621, 0.6421, 0.7403], ["O", 0.454, 0.1911, 0.2311], ["O", 0.1069, 0.1789, 0.7822], ["O", 0.8776, 0.3535, 0.4406], ["Hf", 0.754, 0.2592, 0.5354], ["O", 0.7107, 0.8097, 0.3342], ["Hf", 0.4069, 0.7971, 0.9378], ["Hf", 0.6385, 0.779, 0.7348], ["O", 0.8619, 0.2391, 0.2166], ["O", 0.7419, 0.8808, 0.6137], ["O", 0.3883, 0.0739, 0.7252], ["Zn", 0.0314, 0.2041, 0.1921], ["O", 0.2867, 0.1897, 0.9394], ["Zn", 0.1134, 0.4704, 0.2082], ["O", 0.8884, 0.067, 0.8318], ["Hf", 0.1594, 0.6664, 0.9336], ["N", 0.096, 0.5291, 0.0366], ["O", 0.0967, 0.9891, 0.9566], ["Hf", 0.6201, 0.6372, 0.099], ["N", 0.9298, 0.5388, 0.255], ["O", 0.5354, 0.9031, 0.8441], ["O", 0.9943, 0.8803, 0.734], ["O", 0.7417, 0.0298, 0.2881], ["Hf", 0.8741, 0.5475, 0.8337], ["O", 0.3264, 0.8333, 0.5771], ["O", 0.791, 0.3825, 0.8084], ["N", 0.8177, 0.9901, 0.0519], ["Zn", 0.6603, 0.4774, 0.6823], ["Hf", 0.8616, 0.9979, 0.668], ["O", 0.3143, 0.358, 0.1058], ["O", 0.4734, 0.6847, 0.7349], ["O", 0.4253, 0.679, 0.3706], ["Hf", 0.0847, 0.9364, 0.3946], ["O", 0.9044, 0.2051, 0.6524], ["O", 0.1699, 0.62, 0.2885], ["Hf", 0.6657, 0.8974, 0.9851], ["O", 0.4624, 0.7434, 0.121], ["N", 0.3543, 0.4981, 0.6105], ["Hf", 0.6626, 0.9442, 0.4495], ["O", 0.9892, 0.8099, 0.093], ["O", 0.3863, 0.2135, 0.4965], ["O", 0.2048, 0.0825, 0.4414], ["O", 0.6684, 0.3318, 0.1581], ["O", 0.3408, 0.9684, 0.9986], ["O", 0.1505, 0.3108, 0.567], ["Hf", 0.3578, 0.0341, 0.5599], ["O", 0.5262, 0.2609, 0.0102], ["O", 0.5835, 0.768, 0.5418], ["O", 0.3952, 0.3925, 0.34], ["O", 0.5594, 0.4434, 0.826], ["O", 0.2564, 0.4198, 0.8265], ["Hf", 0.4763, 0.3734, 0.5018], ["Hf", 0.6773, 0.6516, 0.4188], ["Hf", 0.4216, 0.6769, 0.5498], ["Hf", 0.9399, 0.9031, 0.9252], ["N", 0.7893, 0.5319, 0.0049], ["O", 0.6112, 0.3177, 0.6267], ["Hf", 0.1907, 0.3484, 0.9793], ["Zn", 0.0514, 0.375, 0.4279], ["O", 0.7735, 0.866, 0.8396], ["Hf", 0.2444, 0.0489, 0.8357], ["O", 0.0728, 0.5301, 0.52], ["Hf", 0.413, 0.129, 0.0636], ["O", 0.7537, 0.7678, 0.1067], ["O", 0.0147, 0.4307, 0.7848], ["O", 0.2544, 0.1001, 0.1777], ["Hf", 0.0032, 0.6466, 0.4001], ["O", 0.7365, 0.086, 0.5358], ["O", 0.4951, 0.9883, 0.4527], ["Hf", 0.1614, 0.4655, 0.6639], ["N", 0.1325, 0.3118, 0.2866], ["O", 0.6494, 0.3294, 0.3977], ["O", 0.1015, 0.7832, 0.5017], ["O", 0.2535, 0.8412, 0.8302], ["O", 0.1852, 0.0039, 0.6578], ["O", 0.576, 0.5382, 0.5264], ["Hf", 0.1714, 0.9489, 0.1163], ["O", 0.5318, 0.4945, 0.0557], ["O", 0.0283, 0.0142, 0.2307], ["O", 0.7827, 0.2293, 0.9748], ["Hf", 0.1586, 0.8145, 0.6702], ["Hf", 0.6677, 0.3772, 0.9617], ["Hf", 0.9276, 0.2442, 0.8523], ["O", 0.23, 0.873, 0.2845], ["O", 0.5976, 0.7209, 0.9361], ["O", 0.9809, 0.0205, 0.5238], ["O", 0.8373, 0.6262, 0.4761], ["O", 0.9579, 0.8181, 0.3381], ["O", 0.6647, 0.5556, 0.2649], ["Hf", 0.4814, 0.367, 0.1784]]}, "run_times": ["r²SCAN and HSE06 on the channel's crystal in our DFT code (4 atoms): 11 s on 16 vCPUs (Intel Xeon).", "melt, quench and vibrations of the glass with PET-MAD, 6 runs (104 atoms): 1,838 to 2,711 s each on 4 vCPUs (AMD EPYC).", "r²SCAN relaxation of the glass in our DFT code, 6 runs (104 atoms): 226 to 675 s each on 16 vCPUs (AMD EPYC, Intel Xeon).", "levels of the glass in our DFT code, once with HSE06 and twice with dielectric-dependent PBE0, 6 runs (104 atoms): 447 to 1,180 s each on 16 vCPUs (AMD EPYC, Intel Xeon).", "melt and quench of the insulator on the channel with PET-MAD, 10 runs (286 atoms): 739 to 1,872 s each on 16 vCPUs (AMD EPYC, Intel Xeon).", "r²SCAN relaxation of the stack in our DFT code, 10 runs (376 atoms): 419 to 1,129 s each on 16 vCPUs (AMD EPYC, Intel Xeon)."]}